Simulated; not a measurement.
{"formula": "Cr(C3H6O)2(SCN)2", "space_group": "P-1", "property": "orbital make-up of the electronic states", "method": {"name": "r²SCAN+rVV10, with Löwdin's projections of the states", "program": "our DFT code", "known_error": "In our tests on 61 crystals, our DFT code and VASP agreed within 0.05 eV on a centre and 1 point on a share nine times in ten, but another choice of orbitals often changes a share by 10 to 60% of itself, and typically moves a centre by 0.1 eV, or by 0.3 for an early metal's d and 0.7 for a metal's p."}, "notes": ["Our DFT code projects the states on free atoms' orbitals, made orthogonal by Löwdin's method, and our own script averages over energy, so counts and shares are approximate.", "A shell's centre is the mean energy of the middle 80% of its filled states, over all its element's atoms, and its marks are the means around their 10% and 90% points. Its count includes its share of the bonds, so a formally empty shell has one too.", "Energies are from the valence-band top, and states are counted down to −12 eV. A shell may have gaps between its marks, so its centre is a mean and needn't be a level. Weight in a distant band can pull a mark far out, and the centre too.", "The shares of the highest filled and the lowest empty state are means over any states that are degenerate with them. Those within 0.3 eV can differ, since a flatter band nearby can outweigh that state.", "The rest of the states lies in shells that aren't named, such as most elements' outer s, or in no orbital, as between the atoms. Most metals' empty p shells aren't projected on, so their neighbours' counts and shares take in part of that weight.", "The remaining notes are on the crystal's structure and ground state.", "Without a U, the gap in r²SCAN+rVV10 of a compound with moments on an open d shell can be several times too narrow.", "r²SCAN+rVV10 can choose the wrong magnetic order, or give one to a crystal that really has none."], "caution": "Some of these results are doubtful; see the notes after them.", "values": {"filled_shells": {"N 2p": {"electrons_per_atom": 3.8, "centre_eV": -5.56, "lower_mark_eV": -8.4, "upper_mark_eV": -2.4}, "H 1s": {"electrons_per_atom": 0.6, "centre_eV": -7.04, "lower_mark_eV": -9.6, "upper_mark_eV": -5.6}, "Cr 3d": {"electrons_per_atom": 4.4, "centre_eV": -2.05, "lower_mark_eV": -6.9, "upper_mark_eV": -0.3}, "C 2p": {"electrons_per_atom": 2.6, "centre_eV": -6.97, "lower_mark_eV": -8.9, "upper_mark_eV": -4.9}, "O 2p": {"electrons_per_atom": 4.6, "centre_eV": -6.66, "lower_mark_eV": -10.5, "upper_mark_eV": -3.5}, "S 3p": {"electrons_per_atom": 4.3, "centre_eV": -3.87, "lower_mark_eV": -7.6, "upper_mark_eV": -2.0}}, "shares_within_0.3_eV_of_the_valence_band_top_percent": {"Cr 3d": 64, "S 3p": 15, "N 2p": 7, "C 2p": 4, "O 2p": 2, "the rest": 7}, "shares_within_0.3_eV_of_the_conduction_band_bottom_percent": {"C 2p": 54, "O 2p": 18, "H 1s": 14, "Cr 3d": 9, "S 3p": 1, "the rest": 4}, "shares_of_the_highest_filled_state_percent": {"Cr 3d": 63, "S 3p": 17, "N 2p": 8, "C 2p": 3, "O 2p": 2, "the rest": 7}, "shares_of_the_lowest_empty_state_percent": {"C 2p": 52, "Cr 3d": 16, "H 1s": 14, "O 2p": 14, "S 3p": 1, "the rest": 4}}, "structure": {"cell": {"a": 5.668, "b": 7.584, "c": 7.703, "alpha": 108.22, "beta": 99.58, "gamma": 99.09}, "sites": [["N", "2i", 0.2231, 0.8438, 0.8849], ["H", "2i", 0.0457, 0.7885, 0.5381], ["H", "2i", 0.1009, 0.5748, 0.3979], ["H", "2i", 0.1878, 0.3624, 0.6604], ["H", "2i", 0.3952, 0.6743, 0.1768], ["H", "2i", 0.463, 0.9256, 0.2437], ["H", "2i", 0.4827, 0.8093, 0.4163], ["Cr", "1a", 0, 0, 0], ["C", "2i", -0.0098, 0.3099, 0.6072], ["C", "2i", 0.1182, 0.7961, 0.2814], ["C", "2i", 0.3823, 0.8071, 0.2814], ["C", "2i", 0.3845, 0.7791, 0.8318], ["O", "2i", 0.0139, 0.1295, 0.8056], ["S", "2i", 0.3899, 0.3033, 0.2406]], "relaxed_in": "r²SCAN+rVV10", "starting_structure": "a measured one from the Crystallography Open Database"}, "ground_state": {"method": "r²SCAN+rVV10", "program": "our DFT code", "energy_above_hull_meV_per_atom": 218, "magnetic_order": "antiferromagnetic"}, "notes_on_the_results": {"notes": ["What a shell has below the lowest energy that is counted, as in the 2s bands of N, O and F, is left out, so its count can be short. That limit may run through a band here, so the marks and centres of O 2p may depend on it.", "The remaining notes are on the crystal's structure and ground state.", "Its volume ends 6% smaller than in the measured structure from which it began. The calculation leaves out thermal and zero-point expansion."]}, "run_times": {"this_property": ["Our DFT code, r²SCAN+rVV10 single point with density of states (54 atoms, 48 k-points, 320-point k-mesh for the density of states, spin-polarised): 3.6 min on 16 vCPUs (AMD EPYC)."]}}